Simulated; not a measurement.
{"formula": "LaZnGa4", "space_group": "P6/mmm", "property": "electric field gradients and quadrupole couplings", "method": {"name": "r²SCAN", "program": "dft", "known_error": "In our tests on 74 crystals, 83 quadrupole couplings of various elements lay typically 10% from the measured ones, and within 25% four times in five, though small ones can be far off."}, "notes": ["The gradients are for atoms at rest. Vzz is the tensor's principal value of largest size. A coupling is the size of eQVzz/h, for the isotope's tabulated quadrupole moment Q (Stone, IAEA, INDC(NDS)-0833, 2021)."], "caution": "Some of these results are doubtful; see the notes after them.", "values": {"sites": {"La": {"Vzz_1e21_V_per_m2": -1.74, "asymmetry": 0.0, "isotope": "139La", "quadrupole_coupling_size_MHz": 8.68, "highest_NQR_line_MHz": 1.86}, "Zn": {"Vzz_1e21_V_per_m2": -1.37, "asymmetry": 0.0, "isotope": "67Zn", "quadrupole_coupling_size_MHz": 4.03, "highest_NQR_line_MHz": 1.21}, "Ga": {"Vzz_1e21_V_per_m2": 1.53, "asymmetry": 0.0, "Vzz_axis": "along c (towards a neighbouring Ga)", "isotope": "69Ga", "quadrupole_coupling_size_MHz": 6.31, "highest_NQR_line_MHz": 3.16}}}, "structure": {"cell": {"a": 4.48, "c": 6.782}, "sites": [["La", "1a", 0, 0, 0], ["Zn", "1b", 0, 0, 0.5], ["Ga", "4h", "1/3", "2/3", 0.2973]], "relaxed_in": "r²SCAN", "starting_structure": "a calculated one from the Open Quantum Materials Database"}, "ground_state": {"method": "r²SCAN", "program": "dft", "energy_above_hull_meV_per_atom": 92, "magnetic_order": "none"}, "notes_on_the_results": {"notes": ["By Löwdin's projections, Ga's p orbital along the axis of Vzz holds 0.73 electrons, and the two across it 0.77 each on average. These counts move charge from anions to cations, so they compare only between sites with like neighbours, and to about 0.03 electron. In our tests an imbalance of under 0.2 electron followed the gradient poorly.", "At La and Zn, a coarser mesh of k-points may change the gradient by up to a quarter, or by 0.04 × 10²¹ V/m² where it is small."]}, "run_times": {"this_property": ["r²SCAN single point with electric field gradients, 2 runs (6 atoms): 21 s (1,960 k-points) and 34 s (3,888 k-points) on 4 vCPUs (AMD EPYC).", "r²SCAN single point (6 atoms, 968 k-points): 15 s on 4 vCPUs (AMD EPYC).", "Together these used 4.7 vCPU-minutes."]}}